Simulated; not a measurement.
{"title": "H• breaking the Ge–Si back bond of (*Si)₂GeCl₂, from the Ge side, on Si₀.₅Ge₀.₅(100)-(2×1), with one Cl on each dimer atom (after 1 Cl₂), at site 2", "sort": "a radical's attack on a back bond", "process": "chemical etching, by neutral molecules or atoms in a vacuum, with no ions, light or solvent", "equation": "(*Si)₂GeCl₂ + H(g) → (*Si)GeHCl₂ + *Si•", "notation": "A star marks an atom that is bound to the rest of the solid, a dot a dangling bond, and (g) one molecule or atom in the gas.", "surface": "Si₀.₅Ge₀.₅(100)-(2×1), with one Cl on each dimer atom. The surface had already been through (*Si)₂(*SiCl)GeCl + Cl₂(g) → (*Si)₂GeCl₂ + *SiCl₂. Each earlier step gave the lowest such product that a search found, whatever its barrier.", "molecules": ["H, hydrogen atom"], "series": [{"series": "A radical breaks one of a surface atom's bonds (the surface: Si₀.₅Ge₀.₅(100)-(2×1), with one Cl on each dimer atom; the site: 2; the bond: to *Si (a back bond); the atom's end groups: Cl₂; the atom's bonds to the solid: 2; the atom that the radical attacks: the reacting one; the earlier steps: 1 × Cl₂)", "what_changes": "the etchant", "here": "H"}, {"series": "A radical breaks one of a surface atom's bonds (the etchant: H; the atom's end groups: Cl₂; the atom's bonds to the solid: 2; the atom that the radical attacks: the reacting one; the earlier steps: 1 × Cl₂; the kind of bond: one to the solid)", "what_changes": "the surface and its site, and where an atom has unlike bonds the one that breaks", "here": "Si₀.₅Ge₀.₅(100)-(2×1), with one Cl on each dimer atom; site 2; (*Si)₂GeCl₂; bond to *Si (a back bond)"}, {"series": "A radical breaks one of a surface atom's bonds (the etchant: H; the surface: Si₀.₅Ge₀.₅(100)-(2×1), with one Cl on each dimer atom; the site: 2; the atom's end groups at first: Cl; the atom that the radical attacks: the reacting one; the kind of bond: one to the solid; the earlier steps' gas: Cl₂)", "what_changes": "the number of earlier steps on that atom, and where an atom has unlike bonds the one that breaks", "here": "1, (*Si)₂GeCl₂, bond to *Si (a back bond)"}, {"series": "A radical breaks one of a surface atom's bonds (the etchant: H; the surface: Si₀.₅Ge₀.₅(100)-(2×1), with one X on each dimer atom; the site: atom 50, (*Si)₂GeX₂; the bond: to *Si (a back bond); the atom's end groups: X₂; the atom's bonds to the solid: 2; the atom that the radical attacks: the reacting one; the earlier steps: 1 × X₂)", "what_changes": "the halogen X", "here": "Cl"}], "method": {"slab": "The slab was cut from the bulk crystal, with 7 atomic layers and an H-capped back. The lowest 2 layers and their H are held. For this record DFT relaxed all but the 32 held atoms of the slab's 82 (Ge₂₈Si₂₈H₁₆Cl₁₀), in a periodic cell of 11.07 by 11.07 Å at 90° (1.22 nm²) that is 25 Å high.", "dft": "Plane-wave PAW DFT, with a cutoff of 510 eV (around which the plane waves fade out), a 2×2 mesh of k-points shifted from Γ by 0.5 and 0.5 of a step, Gaussian smearing of 0.01 eV and a dipole correction. Each gas is one molecule in a box, at the same cutoff. Structures were converged on r²SCAN+rVV10's own forces, to 0.03 eV/Å unless a doubt says otherwise, by our optimiser, in which a learned potential only chooses the next point. Each energy is then a single point with a search for lower electronic states, magnetic ones included. The values in HSE06-D3(BJ), rev-vdW-DF2 and RPBE are such single points on r²SCAN+rVV10's structures, and not those methods' own minima or saddles. RPBE has no dispersion term, so can put a state that dispersion binds, as it does a large adsorbed molecule, far too high.", "search": "Paths were searched with the potential PET-MAD (PET-MAD-S 1.6, learned from r²SCAN without spin), with D3(BJ) added. From 2 choices of reacting atoms it relaxed 80 poses with the bonds half made, tried to climb from 16 of them to saddles, and drove the bonds from 26 other starts, and found 0 paths. A path, or another reaction altogether, may exist. Beside those counts, a second search from 31 new starts, with another learned potential, offered DFT no further path. Paths that begin after some other reaction were refused. Products with no other broken bond were also sought from every side of the bond. In a further try DFT led the etchant to the bond along 3 open lines, which PET-MAD had helped to choose. On a line, one of the etchant's atoms was held near points 0.2 Å apart while the rest relaxed roughly, and was then let go. Saddles were sought freely from the humps of any line that ended as asked. Of 3 starts, 2 gave the step's new bonds with no other change, and 1 took the etchant to another atom or bond. On 2 lines of the former, the saddle that was found led elsewhere. That gave no whole path that could be used.", "zero_point_terms": "They are harmonic, from the vibrations of 9 atoms at and around the reacting bonds, with all the others held.", "warnings": "The optimiser's points go through the program's interface for dynamics, which can warn of a trajectory's energy whenever the search jumps to an unrelated structure. A real change of electronic state at a given structure shows against its single point, and is then listed as a doubt."}, "known_errors": ["For five abstractions of H from silanes and germane by H or Br atoms in the gas, whose measured activation energies are 0.03 to 0.22 eV, r²SCAN+rVV10 and HSE06-D3(BJ) gave no barrier, and CCSD(T) on r²SCAN+rVV10's paths was 67% too low, so all missed our mark. The highest step of one atom's removal didn't predict the measured activation energies of eight whole etches of Si and SiO₂, and missed our mark. Three of those, all by halogens or their atoms, had a stage for which no path to a stable product was found, and the other five were off by 0.8 eV on average (about 80%).", "In a random 44 steps with a whole barrier, a harder search from another seed moved that by a mean 0.04 eV (3%), and lowered no highest saddle by over 0.05 eV, but in two it found only a barrier 0.3 or 0.5 eV (5 or 48%) higher. Of eight with a partial or stray path, it lowered one by 1.05 eV (75% of those barriers' mean). Of 11 with no barrier, it gave a saddle in one. ", "Energies are electronic ones, extrapolated to no smearing, with no zero-point, thermal or entropy terms and no spin–orbit coupling. They hold for this slab and coverage, and the slab's size wasn't varied for this case.", "A surface that earlier steps prepared may not be in its lowest form. ", "So the lack of a path doesn't show that this step is hard."], "doubts": ["Semilocal DFT spreads an unpaired electron too widely, which usually lowers a radical's barriers, and can remove them.", "The alloy is one random arrangement, with each layer half Ge and every dimer Si–Ge, whereas Ge gathers at a real face.", "Some of these results are doubtful; see the notes after them."], "reacting_bonds": {"mechanism_searched": "The radical binds to the reacting Ge atom, and the bond parts. An attack on the bond's other atom is another step.", "where_the_product's_search_began": "directly", "bonds_to_form": ["Ge50–H83"], "bonds_to_break": ["Ge50–Si47"]}, "values": [{"quantity": "barrier", "definition": "No path was found.", "eV": null}, {"quantity": "reaction energy", "definition": "The energy of the surface after the step less that of the reactants apart. It's negative where the step releases energy.", "eV": {"r²SCAN+rVV10": -1.97, "HSE06-D3(BJ)": -1.84, "rev-vdW-DF2": -1.91, "RPBE": -1.81}, "agreement": "The slab's 3 methods with dispersion agree on the sign, and span 0.13 eV, or 7% of r²SCAN+rVV10's value. RPBE, without dispersion, has the same sign as r²SCAN+rVV10.", "zero_point_term_to_add_eV": {"r²SCAN+rVV10": 0.2}}, {"quantity": "reaction energy to the lowest product found", "definition": "The same equation's energy, to the lowest product of a separate search over sites and conformers, which a learned potential proposed and DFT relaxed. No path to that product was calculated. This case's series take this value. Its route or site: directly. In it Si42 is bonded to Si37, Si49 and Si34; Ge50 is bonded to H83, Cl81, Cl74 and Si47; H83 is bonded to Ge50.", "eV": {"r²SCAN+rVV10": -2.13, "HSE06-D3(BJ)": -2.04, "rev-vdW-DF2": -2.08, "RPBE": -1.99}, "agreement": "The slab's 3 methods with dispersion agree on the sign, and span 0.09 eV, or 4% of r²SCAN+rVV10's value. RPBE, without dispersion, has the same sign as r²SCAN+rVV10."}], "notes": ["HSE06-D3(BJ)'s values are less sure, since the program warned of the surface after the step (dispersion reference change)."], "states": {"about": "All of these are r²SCAN+rVV10's, unless a key names another method. An atom's number is its place in the cell, and a bonded neighbour is any atom within about 1.3 times the sum of the covalent radii, which at a saddle can be a mere contact. Energies count from the surface before the step, with any arriving gas far away. Stiff vibrations are the harmonic ones above 1300 cm⁻¹, of the atoms around the reacting bonds alone. Bader's charges are left out where their basins were doubtful, and on a slab with covalent bonds between like atoms, where their signs can mislead. Löwdin's are on another scale, and are too positive by the electrons that their orbitals miss, as their mean shows. Atoms' moments are Hirshfeld's. A slab's gap and edges are those of the whole thin slab at its k-points, surface states and underside included, so they aren't the material's own. Those points omit Γ, so they can overstate even the slab's gap, and serve only to compare states. The dipole is the whole cell's, and is positive where its positive end is on top.", "in_order": [{"state": "the surface before the step", "is": "a minimum", "lengths_Å": {"Ge50–Si47": 2.37}, "bonded_neighbours_Å": {"Si47": "Ge39 2.35, Ge50 2.37, Ge38 2.39, Si55 2.36", "Ge50": "Cl74 2.14, Cl81 2.24, Si47 2.37, Si42 2.46"}, "loewdin_charges_e": {"Si47": 0.07, "Ge50": 0.49, "mean of all atoms": 0.04}, "gap_eV": {"r²SCAN+rVV10": 1.48, "HSE06-D3(BJ)": 1.9}, "band_edges_from_the_vacuum_eV": {"r²SCAN+rVV10": {"highest_filled": -6.29, "lowest_empty": -4.82}, "HSE06-D3(BJ)": {"highest_filled": -6.58, "lowest_empty": -4.69}}, "dipole_e_Å": -0.89}, {"state": "the arriving gas", "is": "an atom of H", "bonded_neighbours_Å": {"H83": "none"}, "loewdin_charges_e": {"H83": 0.0, "mean of all atoms": 0.0}, "moments_muB": {"molecule": 1.0, "H83": 1.0}}, {"state": "the surface after the step", "is": "a minimum", "energy_eV": -1.97, "lengths_Å": {"Ge50–H83": 1.53, "Ge50–Si47": 3.91}, "stiff_vibrations_per_cm": [2101], "bonded_neighbours_Å": {"Si47": "Si55 2.34, Ge38 2.37, Ge39 2.38", "Ge50": "H83 1.53, Cl74 2.14, Cl81 2.20, Si42 2.44", "H83": "Ge50 1.53"}, "loewdin_charges_e": {"Si47": 0.08, "Ge50": 0.61, "H83": -0.04, "mean of all atoms": 0.04}, "moments_muB": {"cell": 1.0, "Si47": 0.48}, "gap_eV": {"r²SCAN+rVV10": 0.91, "HSE06-D3(BJ)": 1.23}, "band_edges_from_the_vacuum_eV": {"r²SCAN+rVV10": {"highest_filled": -5.84, "lowest_empty": -4.93}, "HSE06-D3(BJ)": {"highest_filled": -6.07, "lowest_empty": -4.83}}, "dipole_e_Å": -0.87}]}, "structures": {"about": "Positions in Å of the reacting groups and the atoms that hold them, with the vacuum along +z. The minima and saddles are r²SCAN+rVV10's. The slab is periodic in its plane, so two bonded atoms may be printed a cell apart.", "the surface before the step": "Ge38 10.97 8.35 12.41; Ge39 8.29 11.15 12.48; Si42 7.10 6.80 13.91; Si47 9.75 9.87 13.80; Ge50 8.53 8.37 15.16; Si55 11.55 10.74 15.05; Cl74 6.97 8.97 16.50; Cl81 10.21 8.35 16.64", "the surface after the step": "Ge38 11.04 8.32 12.36; Ge39 8.36 11.06 12.59; Si42 6.86 6.85 13.99; Si47 9.75 9.62 13.87; Ge50 6.89 8.13 16.07; Si55 11.52 10.56 15.06; Cl74 7.34 7.47 18.07; Cl81 8.09 9.97 16.06; H83 5.43 8.59 16.14"}, "notes_on_the_results": {"doubts": ["The layer is crowded, with a Cl of the reacting atom 2.98 Å from another atom's, and the energies include that strain or its relief.", "The program warned of the lowest product in HSE06-D3(BJ) (dispersion reference change)."]}, "run_times": ["search for the lowest product with the learned potential PET-MAD and D3(BJ), 3 runs (82 to 83 atoms): 182 to 290 s each on 16 vCPUs (AMD EPYC).", "r²SCAN+rVV10 relaxation, with the learned potential PET-MAD choosing the steps, 10 runs (80 to 83 atoms): 36 to 1,542 s each on 16 vCPUs (AMD EPYC, Intel Xeon).", "r²SCAN+rVV10 single point, with a search for lower electronic states, 10 runs (80 to 83 atoms): 75 to 742 s each on 16 vCPUs (AMD EPYC, AMD EPYC 9755, Intel Xeon).", "r²SCAN+rVV10 relaxation of a molecule in the DFT code, with the learned potential PET-MAD choosing the steps, 2 runs (1 to 2 atoms): 10 to 36 s each on 8 vCPUs (AMD EPYC).", "r²SCAN+rVV10 single point of a molecule in the DFT code, with a search for lower electronic states, 2 runs (1 to 2 atoms): 13 to 39 s each on 8 vCPUs (AMD EPYC).", "relaxations with the learned potential PET-MAD and D3(BJ) (82 atoms): 126 s on 8 vCPUs (AMD EPYC).", "search for the step's paths with the learned potential PET-MAD and D3(BJ), 2 runs (83 atoms): 684 to 2,644 s each on 16 vCPUs (AMD EPYC).", "starts for a second search with the learned potential PET-MAD and D3(BJ), 2 runs (83 atoms): 125 to 188 s each on 8 vCPUs (AMD EPYC).", "searches for saddles and their ends with a learned potential, and not DFT, 2 runs (83 atoms): 41 to 126 s each on one shared H100.", "rev-vdW-DF2 single point of a molecule in the DFT code, with a search for lower electronic states (1 atoms): 11 s on 8 vCPUs (AMD EPYC).", "RPBE single point of a molecule in the DFT code, with a search for lower electronic states (1 atoms): 8 s on 8 vCPUs (AMD EPYC).", "HSE06-D3(BJ) single point of a molecule in the DFT code, with a search for lower electronic states (1 atoms): 8 s on 8 vCPUs (AMD EPYC).", "rev-vdW-DF2 single point, with a search for lower electronic states, 4 runs (82 to 83 atoms): 148 to 369 s each on 16 vCPUs (AMD EPYC, Intel Xeon).", "RPBE single point, with a search for lower electronic states, 4 runs (82 to 83 atoms): 64 to 151 s each on 16 vCPUs (Intel Xeon).", "HSE06-D3(BJ) single point, with a search for lower electronic states, 4 runs (82 to 83 atoms): 496 to 734 s each on 16 vCPUs (AMD EPYC, Intel Xeon).", "r²SCAN+rVV10 force constants by finite differences in the DFT code, 4 runs (82 to 83 atoms): 285 to 1,549 s each on 16 vCPUs (AMD EPYC, Intel Xeon).", "r²SCAN+rVV10 force constants by finite differences in the DFT code (1 atoms): 29 s on 8 vCPUs (AMD EPYC).", "search for open lines to the bond with the learned potential PET-MAD and D3(BJ) (83 atoms): 515 s on 16 vCPUs (AMD EPYC).", "r²SCAN+rVV10 search for a direct attack in the DFT code, with the learned potential PET-MAD choosing the steps, 3 runs (83 atoms): 545 to 2,335 s each on 16 vCPUs (AMD EPYC).", "search for an intact product with the learned potential PET-MAD and D3(BJ) (83 atoms): 248 s on 16 vCPUs (Intel Xeon)."]}